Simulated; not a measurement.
{"formula": "RuSe2", "space_group": "Pnnm", "property": "orbital make-up of the electronic states", "method": {"name": "r²SCAN, with Löwdin's projections of the states", "program": "our DFT code", "known_error": "In our tests on 61 crystals, our DFT code and VASP agreed within 0.05 eV on a centre and 1 point on a share nine times in ten, but another choice of orbitals often changes a share by 10 to 60% of itself, and typically moves a centre by 0.1 eV, or by 0.3 for an early metal's d and 0.7 for a metal's p."}, "notes": ["Our DFT code projects the states on free atoms' orbitals, made orthogonal by Löwdin's method, and our own script averages over energy, so counts and shares are approximate.", "A shell's centre is the mean energy of the middle 80% of its filled states, over all its element's atoms, and its marks are the means around their 10% and 90% points. Its count includes its share of the bonds, so a formally empty shell has one too.", "Energies are from the valence-band top, and states are counted down to −12 eV, or −17 for Se 4p. A shell may have gaps between its marks, so its centre is a mean and needn't be a level. Weight in a distant band can pull a mark far out, and the centre too.", "The shares of the highest filled and the lowest empty state are means over any states that are degenerate with them. Those within 0.3 eV can differ, since a flatter band nearby can outweigh that state.", "The rest of the states lies in shells that aren't named, such as most elements' outer s, or in no orbital, as between the atoms. Most metals' empty p shells aren't projected on, so their neighbours' counts and shares take in part of that weight.", "These states are calculated without spin–orbit coupling, which would split Se 4p."], "caution": "The crystal's structure or ground state is in some doubt; see the notes after the results.", "values": {"filled_shells": {"Ru 4d": {"electrons_per_atom": 7.2, "centre_eV": -2.12, "lower_mark_eV": -5.2, "upper_mark_eV": -0.6}, "Se 4p": {"electrons_per_atom": 4.1, "centre_eV": -4.17, "lower_mark_eV": -6.4, "upper_mark_eV": -1.4}}, "shares_within_0.3_eV_of_the_valence_band_top_percent": {"Ru 4d": 61, "Se 4p": 35, "the rest": 4}, "shares_within_0.3_eV_of_the_conduction_band_bottom_percent": {"Ru 4d": 48, "Se 4p": 37, "the rest": 15}, "shares_of_the_highest_filled_state_percent": {"Se 4p": 57, "Ru 4d": 40, "the rest": 3}, "shares_of_the_lowest_empty_state_percent": {"Se 4p": 83, "Ru 4d": 8, "the rest": 9}}, "structure": {"cell": {"a": 4.901, "b": 5.984, "c": 3.762}, "sites": [["Ru", "2a", 0, 0, 0], ["Se", "4g", 0.2091, 0.374, 0]], "relaxed_in": "r²SCAN", "starting_structure": "a calculated one from the Alexandria database"}, "ground_state": {"method": "r²SCAN", "program": "our DFT code", "energy_above_hull_meV_per_atom": 13, "magnetic_order": "none"}, "notes_on_the_results": {"notes": ["The remaining notes are on the crystal's structure and ground state.", "The crystal lies 13 meV per atom above another structure of this formula, a measured one (COD 9014395) in space group Pa-3.", "At its size, the gap in r²SCAN is typically 20 to 40% too narrow, by our tests, and can be under half the real one."]}, "run_times": {"this_property": ["Our DFT code, r²SCAN single point with density of states (6 atoms, 240 k-points, 1,800-point k-mesh for the density of states): 10 s on 16 vCPUs (AMD EPYC)."]}}